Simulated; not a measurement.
{"formula": "Ba3Y4O9", "space_group": "R32", "property": "effective masses", "method": {"name": "r²SCAN without spin–orbit coupling or phonons, as the bare bands' conductivity masses, averaged over each edge's carriers at 300 K", "program": "The DFT code and BoltzTraP2 26.3.1"}, "notes": ["A carrier's mass is the harmonic mean over directions.", "The distance to the next band is the least at one k-point, among the states within 0.1 eV of the edge.", "The remaining notes are on the crystal's structure and ground state.", "The gap in r²SCAN is typically 20 to 30% too narrow, by our tests."], "caution": "Some of these results are doubtful; see the notes after them.", "values": {"electron_mass_mₑ": 1.1, "electron_masses_by_direction_mₑ": {"in the ab plane": 1.5, "along c": 0.75}, "electron_density_of_states_mass_mₑ": 1.0, "effective_density_of_conduction_states_at_300_K_per_cm3": 2.5e+19, "conduction_bottom_at": "Γ", "distance_to_the_next_conduction_band_eV": 0.89, "hole_mass_mₑ": 4.7, "hole_masses_by_direction_mₑ": {"in the ab plane": 6.5, "along c": 3.0}, "hole_density_of_states_mass_mₑ": 4.3, "effective_density_of_valence_states_at_300_K_per_cm3": 2.3e+20, "valence_top_at": "Γ", "distance_to_the_next_valence_band_eV": 0.02}, "structure": {"cell": {"a": 6.096, "c": 25.438}, "sites": [["Ba", "3a", 0, 0, 0], ["Ba", "6c", 0, 0, 0.4169], ["Y", "6c", 0, 0, 0.1565], ["Y", "6c", 0, 0, 0.2819], ["O", "9d", 0.4357, 0, 0], ["O", "18f", 0.0138, 0.5694, 0.4437]], "relaxed_in": "r²SCAN", "starting_structure": "a calculated one from the Materials Project"}, "ground_state": {"method": "r²SCAN", "program": "dft", "energy_above_hull_meV_per_atom": 24, "magnetic_order": "none"}, "notes_on_the_results": {"notes": ["The remaining notes are on the crystal's structure and ground state.", "The crystal's relaxation began in space group R3 with 16 atoms in the primitive cell, and ended within 0.03 Å of the higher symmetry of space group R32."], "on_the_method": {"known_error": "We have no test on bands as narrow as its holes', whose masses depend strongly on the functional, and whose real carriers often hop as small polarons, while in our tests the electrons' masses of 12 semiconductors were 8% off HSE06's."}}, "run_times": {"this_property": ["r²SCAN single point with band energies, 2 runs (16 atoms, 32 k-points): 12 s (bands at 35 k-points) and 14 s (bands at 3 k-points) on 4 vCPUs.", "r²SCAN single point with band energies, 4 runs (16 atoms, 32 k-points): from 32 s (bands at 174 k-points) to 58 s (bands at 263 k-points) on 16 vCPUs (AMD EPYC), summing to 2.9 min.", "BoltzTraP2, band interpolation and Boltzmann transport (16 atoms, 10 bands, 443 irreducible k-points): 14 s on 4 vCPUs (AMD EPYC).", "Together these used 49 vCPU-minutes."]}}